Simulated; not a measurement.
{"material": "amorphous Zr₀.₆Hf₀.₄O₁.₂₂N₀.₅₂ on 4H-SiC", "family": "amorphous insulators on GaN and silicon carbide", "design": {"channel": "4H-SiC", "host": "Zr", "guest": "Hf", "share": 0.4, "nitrogen": 0.3}, "what": "one cell of amorphous Zr₀.₆Hf₀.₄O₁.₂₂N₀.₅₂", "formula": "Hf15Zr23N20O46", "method": "Quenched from the melt with the learned potential PET-MAD, which also gave the vibrations, and relaxed with its cell in r²SCAN (our DFT code). The gap with vibrations is from one snapshot, so its difference from the gap at rest is noisy. A gap is at Γ. It passes over one filled level for every 20 anions, and up to as many empty ones that are spread over fewer than ten atoms. The optical permittivity is from r²SCAN in VASP.", "check_against_measurements": {"summary": "Barriers for holes were compared with 18 photoemission values from three groups, mostly of simple oxides on GaN. A change of insulator within one group's values was 0.63 eV off, against 1.03 eV for predicting no change, but among the metal oxides alone it was hardly better than predicting no change. Barriers for electrons failed the same check (1.6 eV off, no better than no change), and oxynitrides, the interface's own dipole and the other properties are unchecked.", "properties": {"barrier for holes": {"bar": "missed, with an error in a change of 0.63 eV, where 0.5 was allowed and predicting no change gives 1.03", "least_change_taken_as_resolved": "0.65 eV"}}, "failed": {"barrier for electrons": "an error in a change of 1.63 eV, against a bar of 0.50 and 1.60 for predicting no change"}}, "known_limit": "Against 12 measured cases on GaN and SiC, ten of this method's conduction edges were within about 0.8 eV, as often high as low. MgO's was about 3 eV too low, and that of an oxide of Al and Ti 1.5 eV too high. So a change in the barrier for electrons between insulators was no better than predicting none.", "caveats": ["By our own rule, a cell is partly crystallised if its cations' strongest Bragg peak is over half a perfect crystal's. Glassy ones have 0.15 to 0.4 of it, and some lie between.", "The hybrid's gaps of these glasses can miss those of real films by about 2 eV either way. Silica's is 9.9 eV against a measured 8.9 (Afanas'ev and Stesmans, 2000), and MgO's barriers on GaN are 2.3 eV for holes and 0.1 for electrons, against a measured 1.2 and 2.8 (Supardan and colleagues, 2019)."], "quench_ps": 13.8, "partly_crystallised": false, "density_g_cm3": 6.826, "optical_permittivity_zz": 5.449, "gap_ev": {"r2scan": 2.904, "hse06": 3.71, "dielectric_dependent_pbe0": 3.932, "dielectric_dependent_pbe0_with_vibrations": 3.778}, "cations": {"Hf": {"anions_around": 6.333, "median_bond_angstrom": 2.157}, "Zr": {"anions_around": 5.913, "median_bond_angstrom": 2.131}}, "largest_force_left_ev_angstrom": 0.038, "structure_from_learned_potential": {"lattice_angstrom": [[11.301, 0.0, 0.0], [0.0, 11.301, 0.0], [0.0, 0.0, 11.301]], "sites_fractional": [["N", 0.5166, 0.8395, 0.1567], ["Hf", 0.8288, 0.0926, 0.609], ["Zr", 0.9507, 0.791, 0.643], ["O", 0.8253, 0.9183, 0.5755], ["Hf", 0.8325, 0.8741, 0.3835], ["O", 0.3054, 0.7496, 0.8158], ["O", 0.779, 0.2797, 0.2862], ["Hf", 0.7192, 0.2989, 0.1081], ["O", 0.2162, 0.0388, 0.7974], ["O", 0.5627, 0.2982, 0.2008], ["Zr", 0.4239, 0.381, 0.2925], ["O", 0.0624, 0.3578, 0.6813], ["N", 0.4256, 0.9579, 0.6366], ["O", 0.249, 0.5103, 0.8373], ["Zr", 0.9998, 0.5829, 0.4374], ["Zr", 0.0198, 0.2793, 0.0461], ["O", 0.1119, 0.438, 0.0692], ["O", 0.2698, 0.9038, 0.006], ["Zr", 0.3317, 0.615, 0.4564], ["O", 0.4308, 0.1535, 0.902], ["O", 0.7818, 0.497, 0.5484], ["Hf", 0.8382, 0.0096, 0.1335], ["N", 0.2934, 0.3297, 0.1822], ["O", 0.256, 0.5099, 0.5965], ["N", 0.9307, 0.106, 0.7651], ["O", 0.6522, 0.2016, 0.9666], ["O", 0.2122, 0.9708, 0.5415], ["O", 0.5411, 0.3153, 0.4242], ["O", 0.1008, 0.7261, 0.064], ["O", 0.8703, 0.1713, 0.0374], ["Zr", 0.5283, 0.8297, 0.5414], ["Zr", 0.2642, 0.8924, 0.6996], ["Zr", 0.6884, 0.8953, 0.8151], ["O", 0.9628, 0.1734, 0.5269], ["O", 0.2759, 0.4498, 0.3891], ["N", 0.7244, 0.9465, 0.9895], ["O", 0.8973, 0.3542, 0.8692], ["Zr", 0.6296, 0.1766, 0.3351], ["N", 0.6572, 0.4479, 0.0168], ["Zr", 0.4107, 0.7913, 0.9564], ["O", 0.6696, 0.0922, 0.1744], ["O", 0.1646, 0.6593, 0.3992], ["N", 0.8754, 0.0446, 0.315], ["N", 0.2326, 0.9712, 0.284], ["O", 0.2169, 0.1995, 0.6194], ["Zr", 0.5506, 0.0609, 0.0288], ["Hf", 0.9865, 0.7765, 0.9189], ["O", 0.8624, 0.6748, 0.0208], ["Zr", 0.3486, 0.1071, 0.5245], ["Zr", 0.9319, 0.218, 0.3573], ["Hf", 0.1384, 0.4173, 0.2572], ["O", 0.0847, 0.8195, 0.7559], ["Zr", 0.6796, 0.7937, 0.0818], ["Zr", 0.1779, 0.6197, 0.7186], ["N", 0.8089, 0.8403, 0.2012], ["Hf", 0.8135, 0.5047, 0.9538], ["O", 0.1433, 0.2306, 0.9126], ["O", 0.1398, 0.0903, 0.0883], ["Zr", 0.2738, 0.0939, 0.96], ["Zr", 0.8904, 0.4432, 0.6854], ["N", 0.0407, 0.4012, 0.4262], ["N", 0.4631, 0.2022, 0.6314], ["N", 0.7824, 0.5511, 0.7796], ["N", 0.4563, 0.556, 0.2666], ["Zr", 0.1392, 0.9088, 0.1303], ["Hf", 0.5334, 0.5583, 0.0843], ["O", 0.0118, 0.839, 0.4854], ["O", 0.8543, 0.8101, 0.8033], ["Hf", 0.6027, 0.3016, 0.591], ["O", 0.0568, 0.6191, 0.8697], ["O", 0.2585, 0.741, 0.5885], ["Zr", 0.7971, 0.193, 0.8507], ["Hf", 0.1806, 0.8454, 0.4128], ["Zr", 0.1941, 0.5683, 0.9872], ["Hf", 0.4136, 0.9494, 0.2651], ["Hf", 0.9439, 0.7054, 0.1912], ["Hf", 0.2398, 0.1642, 0.2285], ["N", 0.0611, 0.2527, 0.228], ["N", 0.3853, 0.7964, 0.385], ["N", 0.6492, 0.8401, 0.4116], ["O", 0.5167, 0.6468, 0.5059], ["Hf", 0.4995, 0.0777, 0.7545], ["O", 0.9799, 0.9206, 0.0361], ["N", 0.5089, 0.9296, 0.8866], ["Zr", 0.1819, 0.3555, 0.5325], ["N", 0.3907, 0.0806, 0.1284], ["N", 0.6815, 0.0625, 0.7447], ["O", 0.7052, 0.167, 0.4964], ["O", 0.0541, 0.824, 0.2659], ["Hf", 0.5475, 0.7125, 0.3101], ["O", 0.8773, 0.395, 0.0892], ["O", 0.5547, 0.4532, 0.6635], ["O", 0.6258, 0.7685, 0.6852], ["O", 0.0223, 0.5576, 0.2446], ["Zr", 0.0903, 0.1892, 0.7466], ["O", 0.6595, 0.6388, 0.1848], ["O", 0.2704, 0.2207, 0.4014], ["Zr", 0.6602, 0.5848, 0.6464], ["O", 0.4779, 0.0665, 0.3847], ["O", 0.3614, 0.6236, 0.0348], ["O", 0.7665, 0.2853, 0.6884], ["O", 0.874, 0.689, 0.3645], ["O", 0.5751, 0.6911, 0.9635], ["N", 0.0013, 0.6133, 0.6223]]}, "structure_after_r2scan": {"lattice_angstrom": [[10.738, 0.036, 0.203], [0.036, 11.173, -0.048], [0.203, -0.048, 11.748]], "sites_fractional": [["N", 0.5303, 0.7885, 0.1784], ["Hf", 0.8393, 0.1026, 0.6105], ["Zr", 0.9295, 0.7826, 0.6483], ["O", 0.8372, 0.9284, 0.5669], ["Hf", 0.8555, 0.8816, 0.3757], ["O", 0.2996, 0.7445, 0.8088], ["O", 0.7866, 0.2848, 0.2725], ["Hf", 0.7211, 0.3205, 0.1054], ["O", 0.2233, 0.0357, 0.8002], ["O", 0.5665, 0.2785, 0.2], ["Zr", 0.4427, 0.3844, 0.2914], ["O", 0.0639, 0.3629, 0.6857], ["N", 0.4256, 0.9629, 0.6346], ["O", 0.2492, 0.5052, 0.8359], ["Zr", 0.9933, 0.5994, 0.4343], ["Zr", 0.0308, 0.2807, 0.0615], ["O", 0.1302, 0.439, 0.0825], ["O", 0.2479, 0.8869, 0.0074], ["Zr", 0.346, 0.6113, 0.4613], ["O", 0.4227, 0.1674, 0.9071], ["O", 0.7522, 0.474, 0.5586], ["Hf", 0.839, 0.0216, 0.1364], ["N", 0.3057, 0.3209, 0.1947], ["O", 0.2597, 0.5022, 0.5928], ["N", 0.9396, 0.1112, 0.7633], ["O", 0.6546, 0.2222, 0.9739], ["O", 0.2013, 0.9632, 0.5406], ["O", 0.55, 0.3161, 0.4174], ["O", 0.0779, 0.7183, 0.0683], ["O", 0.871, 0.183, 0.0417], ["Zr", 0.5326, 0.8375, 0.5318], ["Zr", 0.2572, 0.8906, 0.6906], ["Zr", 0.6664, 0.8953, 0.8209], ["O", 0.9812, 0.1752, 0.5246], ["O", 0.2895, 0.4421, 0.3944], ["N", 0.7132, 0.9576, 0.9888], ["O", 0.876, 0.3637, 0.8569], ["Zr", 0.6411, 0.1697, 0.3309], ["N", 0.6412, 0.4655, 0.0239], ["Zr", 0.3983, 0.7894, 0.9401], ["O", 0.6594, 0.0703, 0.1814], ["O", 0.1789, 0.6515, 0.3935], ["N", 0.8914, 0.0495, 0.3055], ["N", 0.2373, 0.9498, 0.2781], ["O", 0.2268, 0.1996, 0.6258], ["Zr", 0.55, 0.0781, 0.0236], ["Hf", 0.9856, 0.7891, 0.9159], ["O", 0.85, 0.6891, 0.0062], ["Zr", 0.3524, 0.1035, 0.5199], ["Zr", 0.9333, 0.2296, 0.3669], ["Hf", 0.1467, 0.4203, 0.267], ["O", 0.0753, 0.8141, 0.7453], ["Zr", 0.6904, 0.8016, 0.0745], ["Zr", 0.1765, 0.6081, 0.7166], ["N", 0.8098, 0.8466, 0.2002], ["Hf", 0.7992, 0.5179, 0.9415], ["O", 0.1449, 0.2254, 0.9253], ["O", 0.1382, 0.0878, 0.1024], ["Zr", 0.2727, 0.075, 0.9676], ["Zr", 0.8825, 0.4431, 0.6836], ["N", 0.0345, 0.4071, 0.4294], ["N", 0.4767, 0.1991, 0.6159], ["N", 0.7697, 0.5609, 0.7735], ["N", 0.4867, 0.5613, 0.2747], ["Zr", 0.1228, 0.897, 0.1427], ["Hf", 0.5253, 0.5907, 0.1009], ["O", 0.0041, 0.7988, 0.4829], ["O", 0.8449, 0.8189, 0.8093], ["Hf", 0.6119, 0.3163, 0.5781], ["O", 0.0479, 0.6211, 0.8694], ["O", 0.2675, 0.7279, 0.5948], ["Zr", 0.7944, 0.1954, 0.8493], ["Hf", 0.1876, 0.8393, 0.4118], ["Zr", 0.1862, 0.5668, 0.9817], ["Hf", 0.4341, 0.925, 0.2685], ["Hf", 0.9136, 0.6802, 0.1831], ["Hf", 0.2468, 0.1548, 0.2353], ["N", 0.0634, 0.2593, 0.2341], ["N", 0.3859, 0.8049, 0.4058], ["N", 0.6553, 0.8662, 0.4033], ["O", 0.5455, 0.6494, 0.4965], ["Hf", 0.4848, 0.0933, 0.7527], ["O", 0.9778, 0.93, 0.0291], ["N", 0.4816, 0.944, 0.8867], ["Zr", 0.1766, 0.3486, 0.5306], ["N", 0.3933, 0.0595, 0.125], ["N", 0.675, 0.0636, 0.7532], ["O", 0.7354, 0.1815, 0.4812], ["O", 0.0301, 0.8077, 0.2736], ["Hf", 0.6255, 0.6959, 0.3205], ["O", 0.8851, 0.4179, 0.0702], ["O", 0.5249, 0.4524, 0.6617], ["O", 0.6217, 0.7761, 0.6805], ["O", 0.0157, 0.5554, 0.2555], ["Zr", 0.104, 0.1963, 0.7596], ["O", 0.7155, 0.6279, 0.1765], ["O", 0.2482, 0.2063, 0.4073], ["Zr", 0.6368, 0.5855, 0.6548], ["O", 0.473, 0.0714, 0.3722], ["O", 0.3523, 0.6299, 0.0387], ["O", 0.7631, 0.2752, 0.685], ["O", 0.8302, 0.6764, 0.3661], ["O", 0.5773, 0.7118, 0.9542], ["N", 0.989, 0.6051, 0.6185]]}, "run_times": ["r²SCAN and HSE06 on the channel's crystal in our DFT code (8 atoms): 8 s on 16 vCPUs (Intel Xeon).", "melt, quench and vibrations of the glass with PET-MAD, 6 runs (104 atoms): 1,977 to 2,547 s each on 4 vCPUs (AMD EPYC).", "r²SCAN relaxation of the glass in our DFT code, 6 runs (104 atoms): 116 to 1,051 s each on 16 vCPUs (AMD EPYC, Intel Xeon).", "levels of the glass in our DFT code, once with HSE06 and twice with dielectric-dependent PBE0, 6 runs (104 atoms): 361 to 613 s each on 16 vCPUs (AMD EPYC, Intel Xeon).", "melt and quench of the insulator on the channel with PET-MAD, 10 runs (274 atoms): 1,309 to 3,996 s each on 16 vCPUs (AMD EPYC).", "r²SCAN relaxation of the stack in our DFT code, 10 runs (370 atoms): 213 to 628 s each on 16 vCPUs (AMD EPYC, Intel Xeon)."]}